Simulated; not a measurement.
{"formula": "Y3Mg2C", "space_group": "Cmmm", "property": "relaxed structure and formation energy", "method": {"name": "r²SCAN", "program": "dft", "known_error": "On alloys and other crystals with few anions or none in our tests, it missed measured formation enthalpies by 0.05 eV per atom and volumes by 1.5% on average. Its competing phases and elements may have used any of our builds. Put on one zero, their energies agreed within 0.13 meV per atom in nine of ten, but about one magnetic run in fifty ended in another state."}, "notes": ["A learned potential took the relaxation's first steps, and DFT finished it. No distortion of lower symmetry was looked for, except any that an order of spins or orbitals brings, so the crystal may be unstable against one.", "The hull is built from a list of measured and predicted phases of these elements, in the same method. Most of those were relaxed by a learned potential and then loosely by DFT, which in a few left the potential's cell as it was.", "In our tests the cohesive energies of 22 transition metals missed by 0.4 eV per atom on average, and a compound carries its elements' errors in proportion.", "The states at the Fermi level are averaged over about 0.1 eV.", "A label such as Y1 counts that element's sites, in the structure's order.", "The formation energy is relative to hcp Y (ferromagnetic in r²SCAN, unlike the real metal; the moments lower that metal by about 40 meV per Y atom), hcp Mg and graphite.", "Our list of phases has no other structure of this formula, so none was compared.", "r²SCAN can give a metal moments that are too large, or that the real one lacks, and can choose the wrong order."], "values": {"formation_energy_eV_per_atom": -0.218, "energy_above_hull_meV_per_atom": 45, "cohesive_energy_eV_per_atom": 4.12, "band_gap_eV": 0.0, "states_at_fermi_level_per_eV_per_atom": 0.63, "unenhanced_sommerfeld_coefficient_mJ_per_K2_per_mol_of_atoms": 1.48, "density_g_per_cm3": 3.64, "volume_Å3_per_atom": 24.88, "magnetic_order": "ferromagnetic", "kind_of_order_is_decided_in_this_method": true, "net_moment_μB_per_formula_unit": 1.53, "dimensions_of_bonding": 3, "is_polar": false, "nearest_neighbours_Å": {"Y–C": 2.46, "Mg–Mg": 2.99}, "neighbours": {"Y1": "2 C at 2.55 Å (180° apart), 2 Mg at 3.34 Å and 10 Y (8 at 3.54 and 2 at 3.55 Å)", "Y2": "2 C at 2.46 Å (92° apart), 7 Y (1 at 3.42, 4 at 3.54 and 2 at 3.55 Å) and 6 Mg (4 at 3.51 and 2 at 3.66 Å)", "Mg": "4 Mg (2 at 2.99 and 2 at 3.55 Å) and 7 Y (1 at 3.34, 4 at 3.51 and 2 at 3.66 Å)", "C": "6 Y (4 at 2.46 and 2 at 2.55 Å) [CY₆ octahedron]"}, "lowest_mixture_of_other_formulas": [{"formula": "Y2C", "space_group": "R-3m", "share_of_atoms": 0.5, "formation_energy_eV_per_atom": -0.418, "structure_is_from": "the Materials Project"}, {"formula": "YMg2", "space_group": "P6_3/mmc", "share_of_atoms": 0.5, "formation_energy_eV_per_atom": -0.108, "structure_is_from": "the Materials Project"}], "energy_above_that_mixture_meV_per_atom": 45}, "structure": {"cell": {"a": 5.099, "b": 16.498, "c": 3.549}, "sites": [["Y", "2a", 0, 0, 0], ["Y", "4j", 0, 0.3965, 0.5], ["Mg", "4i", 0, 0.2024, 0], ["C", "2b", 0.5, 0, 0]], "relaxed_in": "r²SCAN", "before_relaxation": {"source": "a calculated one from the Alexandria database", "space_group": "Cmmm", "cell": {"a": 5.12, "b": 16.469, "c": 3.499}, "sites": [["Y", "2a", 0, 0, 0], ["Y", "4j", 0, 0.3951, 0.5], ["Mg", "4i", 0, 0.2019, 0], ["C", "2b", 0.5, 0, 0]]}}, "run_times": {"relaxation_and_ground_state": ["The learned potential PET-MAD, first guess at the structure, which DFT may not use (6 atoms): 12 s on 4 vCPUs (AMD EPYC).", "r²SCAN single point, 6 runs (6 atoms): from 5 s (320 k-points, light settings) to 21 s (560 k-points, spin-polarised) on 4 vCPUs (AMD EPYC), summing to 93 s.", "r²SCAN single point, 8 runs (spin-polarised): from 7 s (12 atoms, 160 k-points, light settings) to 54 s (24 atoms, 80 k-points, light settings) on 16 vCPUs (AMD EPYC), summing to 3.1 min.", "r²SCAN relaxation, 2 runs (spin-polarised, 5 steps): 15 s (6 atoms, 288 k-points) and 21 s (12 atoms, 144 k-points) on 16 vCPUs (AMD EPYC).", "r²SCAN single point with band energies (6 atoms, 560 k-points, bands at 254 k-points, spin-polarised): 15 s on 16 vCPUs (AMD EPYC).", "Together these used 71 vCPU-minutes."]}}